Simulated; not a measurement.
{"material": "amorphous Zr₀.₉Mg₀.₁O₁.₉ on 4H-SiC", "family": "amorphous insulators on GaN and silicon carbide", "design": {"channel": "4H-SiC", "host": "Zr", "guest": "Mg", "share": 0.1, "nitrogen": 0}, "what": "one cell of amorphous Zr₀.₉Mg₀.₁O₁.₉", "formula": "Mg4Zr32O68", "method": "Quenched from the melt with the learned potential PET-MAD, which also gave the vibrations, and relaxed with its cell in r²SCAN (our DFT code). The gap with vibrations is from one snapshot, so its difference from the gap at rest is noisy. A gap is at Γ. It passes over one filled level for every 20 anions, and up to as many empty ones that are spread over fewer than ten atoms. The optical permittivity is from r²SCAN in VASP.", "check_against_measurements": {"summary": "Barriers for holes were compared with 18 photoemission values from three groups, mostly of simple oxides on GaN. A change of insulator within one group's values was 0.63 eV off, against 1.03 eV for predicting no change, but among the metal oxides alone it was hardly better than predicting no change. Barriers for electrons failed the same check (1.6 eV off, no better than no change), and oxynitrides, the interface's own dipole and the other properties are unchecked.", "properties": {"barrier for holes": {"bar": "missed, with an error in a change of 0.63 eV, where 0.5 was allowed and predicting no change gives 1.03", "least_change_taken_as_resolved": "0.65 eV"}}, "failed": {"barrier for electrons": "an error in a change of 1.63 eV, against a bar of 0.50 and 1.60 for predicting no change"}}, "known_limit": "Against 12 measured cases on GaN and SiC, ten of this method's conduction edges were within about 0.8 eV, as often high as low. MgO's was about 3 eV too low, and that of an oxide of Al and Ti 1.5 eV too high. So a change in the barrier for electrons between insulators was no better than predicting none.", "caveats": ["By our own rule, a cell is partly crystallised if its cations' strongest Bragg peak is over half a perfect crystal's. Glassy ones have 0.15 to 0.4 of it, and some lie between.", "The hybrid's gaps of these glasses can miss those of real films by about 2 eV either way. Silica's is 9.9 eV against a measured 8.9 (Afanas'ev and Stesmans, 2000), and MgO's barriers on GaN are 2.3 eV for holes and 0.1 for electrons, against a measured 1.2 and 2.8 (Supardan and colleagues, 2019)."], "quench_ps": 14.1, "partly_crystallised": false, "density_g_cm3": 5.15, "optical_permittivity_zz": 4.41, "gap_ev": {"r2scan": 4.218, "hse06": 5.281, "dielectric_dependent_pbe0": 5.828, "dielectric_dependent_pbe0_with_vibrations": 5.505}, "cations": {"Mg": {"anions_around": 5.0, "median_bond_angstrom": 2.058}, "Zr": {"anions_around": 6.562, "median_bond_angstrom": 2.143}}, "largest_force_left_ev_angstrom": 0.041, "structure_from_learned_potential": {"lattice_angstrom": [[11.003, 0.0, 0.0], [0.0, 11.003, 0.0], [0.0, 0.0, 11.003]], "sites_fractional": [["O", 0.0949, 0.3485, 0.8713], ["O", 0.0308, 0.7109, 0.3448], ["Zr", 0.025, 0.195, 0.8197], ["O", 0.6999, 0.0575, 0.9651], ["Mg", 0.1761, 0.3005, 0.0362], ["Zr", 0.3534, 0.5064, 0.5401], ["O", 0.6907, 0.5614, 0.9365], ["O", 0.9059, 0.2163, 0.9722], ["Zr", 0.8817, 0.5628, 0.3623], ["O", 0.3452, 0.8235, 0.0425], ["O", 0.613, 0.737, 0.147], ["O", 0.1574, 0.1399, 0.9507], ["Zr", 0.4279, 0.4095, 0.1191], ["O", 0.8187, 0.8723, 0.0551], ["O", 0.0745, 0.1878, 0.6344], ["Zr", 0.1304, 0.3806, 0.3224], ["Zr", 0.2421, 0.9879, 0.9913], ["O", 0.2315, 0.521, 0.3806], ["Zr", 0.511, 0.8772, 0.081], ["O", 0.9028, 0.4539, 0.0165], ["Zr", 0.9902, 0.7868, 0.1669], ["O", 0.5351, 0.1951, 0.6224], ["Mg", 0.402, 0.1135, 0.2692], ["Zr", 0.0165, 0.8271, 0.8683], ["O", 0.3687, 0.5975, 0.183], ["Zr", 0.3913, 0.8805, 0.4611], ["O", 0.5113, 0.2561, 0.2274], ["O", 0.8476, 0.6669, 0.2001], ["O", 0.579, 0.905, 0.4796], ["O", 0.1615, 0.72, 0.1491], ["O", 0.8747, 0.6741, 0.5362], ["Zr", 0.6138, 0.1775, 0.0794], ["O", 0.7844, 0.413, 0.2901], ["Zr", 0.2518, 0.173, 0.5699], ["O", 0.2348, 0.596, 0.636], ["O", 0.3726, 0.869, 0.6436], ["Zr", 0.8299, 0.0656, 0.3576], ["Zr", 0.0115, 0.8284, 0.4909], ["O", 0.9997, 0.4703, 0.234], ["O", 0.5322, 0.0279, 0.1722], ["O", 0.6368, 0.7078, 0.6781], ["Zr", 0.2358, 0.7582, 0.7026], ["Zr", 0.7839, 0.3888, 0.875], ["O", 0.2767, 0.3416, 0.1912], ["Zr", 0.1062, 0.0927, 0.2824], ["O", 0.1821, 0.2159, 0.3909], ["O", 0.0621, 0.9912, 0.4321], ["Zr", 0.7104, 0.7747, 0.523], ["O", 0.2522, 0.0444, 0.183], ["O", 0.3224, 0.1565, 0.7376], ["O", 0.9559, 0.9858, 0.2196], ["O", 0.4673, 0.4905, 0.6942], ["Zr", 0.7665, 0.6951, 0.0309], ["Zr", 0.6464, 0.0586, 0.5704], ["O", 0.9192, 0.9994, 0.8532], ["O", 0.4259, 0.0088, 0.9323], ["O", 0.5577, 0.4758, 0.2352], ["O", 0.9272, 0.5148, 0.7912], ["O", 0.0589, 0.9167, 0.0309], ["Zr", 0.8871, 0.0448, 0.0452], ["O", 0.1518, 0.6782, 0.8678], ["O", 0.7883, 0.1476, 0.1805], ["O", 0.9431, 0.2063, 0.3677], ["Zr", 0.3029, 0.6443, 0.9962], ["Zr", 0.6033, 0.3697, 0.6391], ["O", 0.2165, 0.8005, 0.4628], ["O", 0.9661, 0.6924, 0.0032], ["O", 0.8222, 0.1128, 0.545], ["O", 0.8759, 0.2817, 0.7379], ["O", 0.0528, 0.808, 0.6716], ["Zr", 0.6294, 0.334, 0.3538], ["O", 0.6033, 0.8111, 0.918], ["Zr", 0.246, 0.6888, 0.3067], ["Mg", 0.8247, 0.626, 0.7087], ["O", 0.6895, 0.6404, 0.3915], ["Zr", 0.9168, 0.2778, 0.5503], ["O", 0.286, 0.3407, 0.5578], ["Zr", 0.8837, 0.3313, 0.1504], ["O", 0.3894, 0.7101, 0.8246], ["O", 0.0566, 0.2446, 0.1694], ["O", 0.4501, 0.5309, 0.9689], ["Zr", 0.0475, 0.5232, 0.9197], ["O", 0.8376, 0.8848, 0.4192], ["O", 0.8363, 0.7637, 0.8312], ["Zr", 0.4803, 0.1605, 0.8176], ["O", 0.4095, 0.8149, 0.2811], ["O", 0.6564, 0.1402, 0.391], ["O", 0.6249, 0.2888, 0.8146], ["O", 0.7055, 0.4904, 0.7289], ["O", 0.357, 0.0579, 0.4429], ["O", 0.7421, 0.3467, 0.5179], ["O", 0.1931, 0.9054, 0.835], ["Mg", 0.4614, 0.8778, 0.8008], ["O", 0.7585, 0.9176, 0.6465], ["O", 0.4234, 0.6587, 0.4434], ["Zr", 0.5323, 0.6474, 0.2892], ["O", 0.5155, 0.4091, 0.4718], ["O", 0.2102, 0.4869, 0.0161], ["O", 0.9896, 0.4297, 0.4638], ["Zr", 0.737, 0.9227, 0.8276], ["O", 0.7102, 0.3311, 0.0527], ["O", 0.5788, 0.009, 0.7508], ["Zr", 0.5512, 0.6035, 0.815], ["O", 0.4614, 0.2535, 0.9929]]}, "structure_after_r2scan": {"lattice_angstrom": [[10.94, 0.243, 0.171], [0.243, 11.096, 0.083], [0.171, 0.083, 10.91]], "sites_fractional": [["O", 0.108, 0.349, 0.8713], ["O", 0.0357, 0.7161, 0.3448], ["Zr", 0.0396, 0.2013, 0.8199], ["O", 0.6997, 0.0596, 0.9621], ["Mg", 0.1904, 0.2954, 0.0374], ["Zr", 0.3551, 0.5086, 0.5384], ["O", 0.6961, 0.565, 0.9362], ["O", 0.9077, 0.2152, 0.9669], ["Zr", 0.882, 0.5574, 0.3618], ["O", 0.3494, 0.8213, 0.0393], ["O", 0.6163, 0.7379, 0.1493], ["O", 0.1587, 0.1358, 0.9524], ["Zr", 0.426, 0.4145, 0.123], ["O", 0.8196, 0.8708, 0.0606], ["O", 0.0826, 0.1819, 0.6332], ["Zr", 0.1419, 0.3831, 0.3401], ["Zr", 0.2365, 0.979, 0.9917], ["O", 0.2277, 0.5329, 0.3845], ["Zr", 0.508, 0.8815, 0.0884], ["O", 0.9102, 0.4477, 0.0228], ["Zr", 0.9842, 0.7876, 0.168], ["O", 0.5296, 0.1978, 0.6254], ["Mg", 0.3923, 0.1312, 0.2591], ["Zr", 0.015, 0.8234, 0.8665], ["O", 0.3679, 0.5999, 0.1852], ["Zr", 0.3896, 0.8867, 0.4549], ["O", 0.5151, 0.2615, 0.2275], ["O", 0.8509, 0.6648, 0.2038], ["O", 0.5751, 0.9062, 0.4791], ["O", 0.1624, 0.7235, 0.1447], ["O", 0.8746, 0.673, 0.5364], ["Zr", 0.6162, 0.1832, 0.0765], ["O", 0.7858, 0.4173, 0.2903], ["Zr", 0.2611, 0.1821, 0.5673], ["O", 0.2376, 0.5981, 0.641], ["O", 0.3745, 0.8734, 0.6399], ["Zr", 0.8297, 0.0599, 0.3555], ["Zr", 0.0035, 0.8288, 0.4927], ["O", 0.0092, 0.464, 0.242], ["O", 0.5271, 0.0362, 0.1673], ["O", 0.6354, 0.7075, 0.6822], ["Zr", 0.24, 0.7624, 0.699], ["Zr", 0.7907, 0.3877, 0.8802], ["O", 0.2814, 0.3326, 0.2042], ["Zr", 0.099, 0.0947, 0.2796], ["O", 0.1665, 0.2069, 0.3968], ["O", 0.0332, 0.9935, 0.429], ["Zr", 0.7064, 0.7718, 0.5214], ["O", 0.2503, 0.0409, 0.1821], ["O", 0.3163, 0.1763, 0.7416], ["O", 0.9567, 0.9869, 0.213], ["O", 0.4673, 0.4879, 0.6951], ["Zr", 0.7687, 0.696, 0.0283], ["Zr", 0.6416, 0.0561, 0.5685], ["O", 0.9152, 0.9925, 0.8486], ["O", 0.4178, 0.0115, 0.9309], ["O", 0.5584, 0.4756, 0.2348], ["O", 0.9305, 0.5144, 0.7988], ["O", 0.0551, 0.9135, 0.026], ["Zr", 0.8848, 0.0424, 0.0386], ["O", 0.1558, 0.6744, 0.8684], ["O", 0.7842, 0.1463, 0.177], ["O", 0.9289, 0.2081, 0.3539], ["Zr", 0.3018, 0.6473, 0.9967], ["Zr", 0.6078, 0.3649, 0.6449], ["O", 0.214, 0.8117, 0.4631], ["O", 0.968, 0.6889, 0.0045], ["O", 0.8198, 0.1068, 0.546], ["O", 0.8847, 0.2851, 0.7356], ["O", 0.0518, 0.8065, 0.6724], ["Zr", 0.6326, 0.3326, 0.3535], ["O", 0.6051, 0.8187, 0.9238], ["Zr", 0.2422, 0.6953, 0.3075], ["Mg", 0.8249, 0.6233, 0.7121], ["O", 0.6861, 0.6364, 0.3956], ["Zr", 0.9182, 0.2646, 0.5477], ["O", 0.2731, 0.3501, 0.5264], ["Zr", 0.8899, 0.3249, 0.1573], ["O", 0.3923, 0.7116, 0.8222], ["O", 0.0621, 0.2389, 0.1623], ["O", 0.4542, 0.5323, 0.9709], ["Zr", 0.0533, 0.5207, 0.9232], ["O", 0.8293, 0.8783, 0.4097], ["O", 0.8359, 0.7615, 0.8342], ["Zr", 0.4746, 0.1636, 0.8219], ["O", 0.4142, 0.8182, 0.2766], ["O", 0.6539, 0.1397, 0.3929], ["O", 0.6271, 0.2831, 0.8194], ["O", 0.7073, 0.4856, 0.7299], ["O", 0.3591, 0.0653, 0.4394], ["O", 0.7434, 0.3405, 0.5167], ["O", 0.1941, 0.9006, 0.8315], ["Mg", 0.4619, 0.8775, 0.8012], ["O", 0.7572, 0.9104, 0.6421], ["O", 0.4181, 0.6607, 0.4422], ["Zr", 0.5344, 0.6452, 0.2881], ["O", 0.5172, 0.4066, 0.4749], ["O", 0.2202, 0.4833, 0.0209], ["O", 0.9871, 0.4204, 0.4707], ["Zr", 0.7359, 0.9236, 0.8262], ["O", 0.7107, 0.3345, 0.0546], ["O", 0.5758, 0.0103, 0.7514], ["Zr", 0.5521, 0.5972, 0.8145], ["O", 0.452, 0.2573, 0.9961]]}, "run_times": ["r²SCAN and HSE06 on the channel's crystal in our DFT code (8 atoms): 8 s on 16 vCPUs (Intel Xeon).", "melt, quench and vibrations of the glass with PET-MAD, 6 runs (104 atoms): 2,527 to 2,628 s each on 4 vCPUs (AMD EPYC).", "r²SCAN relaxation of the glass in our DFT code, 6 runs (104 atoms): 164 to 568 s each on 16 vCPUs (AMD EPYC).", "levels of the glass in our DFT code, once with HSE06 and twice with dielectric-dependent PBE0, 6 runs (104 atoms): 197 to 679 s each on 16 vCPUs (AMD EPYC, Intel Xeon).", "melt and quench of the insulator on the channel with PET-MAD, 10 runs (273 atoms): 1,093 to 2,692 s each on 16 vCPUs (AMD EPYC).", "r²SCAN relaxation of the stack in our DFT code, 10 runs (369 atoms): 146 to 376 s each on 16 vCPUs (AMD EPYC, Intel Xeon)."]}